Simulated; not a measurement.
{"formula": "Li4PdNp3S8", "space_group": "C2/m", "property": "magnetic ground state among collinear orders", "method": {"name": "r²SCAN", "program": "dft", "known_error": "On compounds of Ce, Yb and the actinides in our tests, it told rightly whether a magnet has a net moment or is an antiferromagnet in 29 of 41, and gave moments to 30 of 43 that have no magnetic order."}, "notes": ["The moments are spins alone, and a site's is that within a sphere whose radius is about 0.4 of its atom's shortest bond.", "A label such as Np2 counts that element's sites, in the structure's order.", "The values with spin–orbit coupling rest on a further run, with no atom moved and the spins started along c. All the others leave it out. A small change in an actinide's spin doesn't show that the coupling matters little.", "The polarisation is averaged over about 0.1 eV.", "A partly filled 5f shell has several states in r²SCAN, and a calculation can end in one that is up to 0.1 eV per atom above the lowest, with another gap and another ranking of the magnetic orders. An order of the 5f electrons can distort a crystal far more here than it really does: in our tests it strained a cubic one by 3.5%.", "The moments on neptunium are the spins alone, without the orbital moment, which opposes the spin and is usually as large or larger. The real moments on neptunium, and their order, may be quite different, or they may vanish.", "r²SCAN can give a metal moments that are too large, or that the real one lacks, and can choose the wrong order."], "caution": "Some of these results are doubtful; see the notes after them.", "values": {"magnetic_order": "ferrimagnetic", "kind_of_order_is_decided_in_this_method": true, "net_moment_μB_per_formula_unit": 3.25, "magnetisation_T": 0.12, "site_moments_μB": {"Pd": -0.04, "Np2": 3.31, "Np1": -3.44, "S2": -0.07}, "spin_polarisation_at_fermi_level_percent": 25, "with_spin_orbit": {"sizes_of_spin_moments_μB": {"Np": {"from": 3.15, "to": 3.27}}, "net_spin_moment_μB_per_formula_unit": 3.15}, "without_it_on_the_same_k_points": {"sizes_of_spin_moments_μB": {"Np": {"from": 3.31, "to": 3.44}}, "net_spin_moment_μB_per_formula_unit": 3.26}, "list_of_orders": [{"order": "spins opposed in 2/3 of the Np–Pd pairs at 3.84 Å, 2/3 of the Np–Np pairs at 3.84 Å and 2/3 of the Np–Pd pairs at 6.62 Å (0.8 μB on Pd)", "energy_meV_per_magnetic_atom": -77}, {"order": "spins opposed in 2/3 of the Np–Pd pairs at 3.84 Å, 2/3 of the Np–Np pairs at 3.84 Å and 1/3 of the Np–Pd pairs at 6.62 Å (0.8 μB on Pd)", "energy_meV_per_magnetic_atom": -71}, {"order": "spins opposed in 2/3 of the Np–Pd pairs at 3.84 Å, 2/3 of the Np–Np pairs at 3.84 Å and 1/3 of the Np–Pd pairs at 6.62 Å (0.7 μB on Pd)", "energy_meV_per_magnetic_atom": -10.9}, {"order": "spins opposed in all of the Np–Pd pairs at 3.84 Å, none of the Np–Np pairs at 3.84 Å and none of the Np–Pd pairs at 6.62 Å (0.9 μB on Pd)", "energy_meV_per_magnetic_atom": -5.3}, {"order": "Np opposed to Pd (spins opposed in all of the Np–Pd pairs at 3.84 Å, none of the Np–Np pairs at 3.84 Å and all of the Np–Pd pairs at 6.62 Å) (0.9 μB on Pd)", "energy_meV_per_magnetic_atom": 0}]}, "structure": {"cell": {"a": 13.542, "b": 7.6, "c": 7.547, "beta": 122.23}, "sites": [["Li", "2a", 0, 0, 0], ["Li", "2b", 0, 0.5, 0], ["Li", "4f", 0.25, 0.25, 0.5], ["Pd", "2c", 0, 0, 0.5], ["Np", "2d", 0, 0.5, 0.5], ["Np", "4e", 0.25, 0.25, 0], ["S", "4i", 0.2547, 0, 0.2673], ["S", "4i", 0.2878, 0, 0.7856], ["S", "8j", 0.0068, 0.2213, 0.7406]], "relaxed_in": "r²SCAN", "starting_structure": "a calculated one from the Alexandria database"}, "ground_state": {"method": "r²SCAN", "program": "dft", "energy_above_hull_meV_per_atom": 76}, "notes_on_the_results": {"notes": ["By their coarse meshes of k-points, the list's energies can be several meV off.", "The crystal's relaxation moved far from the starting structure.", "The crystal's relaxation began in space group R-3m with 16 atoms in the primitive cell, and didn't keep that symmetry.", "Spins are parallel out to 3.80 Å, and opposed in all of the Np1–Np2 pairs at 3.96 Å.", "This is the lowest state found from eight collinear starts. The list's distances and energies, per Np, are from rougher runs with fewer k-points, on the structure relaxed from parallel spins. The order that ends lowest has 2/3 of Np–Np at 3.84 Å opposed. With the two compared states relaxed and with the full k-points, this state lies 161 meV per Np below the state that parallel spins led to. Some spins of a parallel start turned over by themselves, so there is no relaxed parallel state to compare with.", "This order ends lower than any in the list, after a relaxation that strains the crystal by up to 5.7% and shifts atoms by up to 0.43 Å.", "It isn't a half-metal: the minority spin has a gap of 0.54 eV, but the Fermi level lies 0.05 eV below it. r²SCAN puts the filled 5f levels of neptunium too high and the empty ones too low, which can close a gap, and then makes its magnetic order and spin polarisation unreliable."]}}